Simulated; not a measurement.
{"formula": "SrP3", "space_group": "C2/m", "property": "surface energy and band edges", "of": {"face": "(2 0 -1)", "termination": "Sr, with Sr at 0.10 Å and 6 P at 0.95 Å beneath it as cut"}, "method": {"name": "r²SCAN on a slab, with HSE06 for the band edges that are marked so", "program": "dft", "known_error": "In our tests on ten faces, ionisation energies were on average 0.4 eV off in HSE06 and 0.8 in r²SCAN, and up to 1.1 and 1.7 too low (MgO), and seven faces' affinities 0.3 and 0.4 eV off on average, and up to 0.9 and 1.2; the surface energy is untested."}, "notes": ["The cut breaks 20.6 Sr–P (3.20 to 3.42 Å) bonds per nm², for the two new faces together.", "The slab is bare and stoichiometric. A learned potential (PET-OMat) chose its cut and starting positions, from which r²SCAN relaxed it, with its middle held. A reconstruction may have been missed."], "structure": {"cell": {"a": 11.533, "b": 7.442, "c": 8.612, "beta": 103.82}, "sites": [["Sr", "4i", 0.0423, 0, 0.2401], ["Sr", "4i", 0.2933, 0, 0.7234], ["P", "4i", 0.3275, 0, 0.3396], ["P", "4i", 0.4154, 0, 0.1338], ["P", "8j", 0.0976, 0.263, 0.5235], ["P", "8j", 0.1513, 0.2476, 0.987]], "relaxed_in": "r²SCAN", "starting_structure": "a calculated one from the Materials Project", "slab": {"atoms": 48, "thickness_A": 15.8, "surface_cell": {"a": 7.44, "b": 9.88, "gamma": 112.1}}}, "values": {"surface_energy_J_per_m2": 0.55, "ionisation_energy_eV": 2.91, "electron_affinity_eV": 2.33, "ionisation_energy_hse06_eV": 3.15, "electron_affinity_hse06_eV": 2.18, "gap_at_face_eV": 0.58, "tensile_surface_stress_averaged_over_directions_N_per_m": 0.0, "outer_atoms_move_out_from_slab_middle_A": {"Sr": -0.4}}, "ground_state": {"method": "r²SCAN", "program": "dft", "energy_above_hull_meV_per_atom": 0, "magnetic_order": "none"}, "notes_on_the_results": {"notes": ["The remaining notes are on the crystal's structure and ground state.", "At its size, the gap in r²SCAN is typically 20 to 40% too narrow, by our tests, and can be under half the real one."]}, "run_times": {"this_property": ["The learned potential PET-OMat, first guess at the structure, which DFT may not use (16 atoms): 9 s on 4 vCPUs (AMD EPYC).", "The learned potential PET-OMat, screening and relaxations of candidate slabs, 3 runs (at most 128 atoms): from 59 s (1 face) to 6.0 min (14 faces) on 16 vCPUs, summing to 8.3 min.", "r²SCAN relaxation in a fixed cell, 8 runs (cell with vacuum): from 15 s (32 atoms, 9 k-points, 4 steps) to 2.0 min (96 atoms, 15 k-points, 7 steps) on 16 vCPUs (AMD EPYC), summing to 6.9 min.", "r²SCAN single point, 12 runs: from 9 s (16 atoms, 112 k-points) to 2.4 min (96 atoms, 32 k-points, cell with vacuum) on 16 vCPUs (AMD EPYC), summing to 8.4 min.", "r²SCAN single point with band energies (48 atoms, 16 k-points, bands at 15 k-points, cell with vacuum): 38 s on 16 vCPUs (AMD EPYC).", "r²SCAN single point with band energies, 2 runs (16 atoms, bands at 1 k-point): 13 s (48 k-points) and 17 s (75 k-points) on 4 vCPUs (AMD EPYC).", "HSE06 single point with band energies (16 atoms, 48 k-points, bands at 3 k-points): 31 s on 16 vCPUs (AMD EPYC).", "HSE06 single point, 3 runs (9 k-points, cell with vacuum): from 59 s (32 atoms) to 4.1 min (64 atoms) on 16 vCPUs (AMD EPYC), summing to 6.2 min.", "Together these used 8.3 vCPU-hours.", "These runs were for 3 cuts of its faces together."]}}